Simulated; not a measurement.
{"subject": "Segregation of N to the coincidence interface of Ru(0001) with N-terminated TiN(111)", "series": ["Guests at the coincidence interface of Ru(0001) with N-terminated TiN(111), in which the guest changes", "N at the interfaces of Ru (hcp), in which the other material or the faces that meet changes"], "method": "Plane-wave PAW r²SCAN, at a cutoff of 510 eV, with no spin–orbit coupling, zero-point energy or entropy. The periodic cell has 187 sites and one guest for every 1.01 nm² of the interface, 10.8 Å from its images. Its size is fixed, and its second interface, whose atoms are held, is 12.3 Å away across the Ru. The learned potential PET-MAD proposed forms at the interface from 72 starts. r²SCAN relaxed 8 of those forms, mostly the likeliest to be lowest. The perfect crystal, in a cell of 96 sites, was searched likewise. The starts had the guest both on sites and in holes, and an atom that it replaces goes to the perfect crystal. One of the forms at the interface came instead from our search for this guest's hops. A guest beside a vacancy wasn't tried, and a large one may lie lower there. Nor was it tried on the sites of the TiN or inside that, where it may lie lower. Relaxations ran to 0.015 eV/Å, looser than the program's default, on 4 k-points with a Gaussian smearing of 0.25 eV. Each energy is a single point on 27 k-points, at a smearing of 0.15 eV, with a search for lower electronic states, extrapolated to no smearing. In those the program solves a few k-points and interpolates to the rest, which isn't its default, and the search's trials take a coarser mesh. The other cells' meshes are about as dense. The other methods are such single points on r²SCAN's lowest structures, scaled to their own volume of Ru: PBEsol (480 eV, lengths × 0.9954) and RPBE (480 eV, lengths × 1.0116). Neighbours are an element's atoms up to 1.25 times as far as its nearest. A segregation energy is a form's energy less that of the guest's lowest form in the perfect crystal, so a negative one means that the interface binds it. Whether the guest would dissolve or precipitate isn't tested.", "known_errors": "In our tests on 6 cases at interfaces, twice the area moved the lowest segregation energy by 0.04 eV on average (8% of the mean size, and at most 0.11 eV), and the change in the work of separation by 0.07 eV on average (8% of the mean size, and at most 0.18 eV). Harder searches on other potentials found a form over 0.05 eV lower, in the bulk or at the interface, in none of 20 random cases, and on the faces in 4 of 20. None of those tests had a compound wire or SiO2. ", "lab_check": "Too few measurements could be compared to pass or fail our segregation energies at interfaces. Against the only one, a loosely measured enthalpy at Al's interface with Al₂O₃, r²SCAN bound the guest too weakly, by 57% of the measured size.", "clean_interface": {"method": "r²SCAN", "surface_cells_of_wire_and_partner": [16, 13], "angle_between_their_shortest_lattice_vectors_deg": 13.9, "wire_strain_percent": 0, "partner_principal_strains_percent": [0.3, 0.3], "wire_thickness_A": 12.3, "partner_thickness_A": 8.9, "wire_atoms_in_a_full_layer": 16, "wire_atoms_added_at_the_interface": 0, "wires_outer_layers": [{"atoms": 16, "spacing_from_the_partners_first_layer_A": 1.81}], "pairs_across_the_interface": {"Ru-N": {"shortest_A": 2.0, "within_2.6_A": {"pairs_per_nm2": 23.7, "mean_A": 2.21}}, "Ru-Ti": {"shortest_A": 2.84, "within_3.67_A": {"pairs_per_nm2": 36.5, "mean_A": 3.27}}}, "work_of_separation_J_m2": 2.63, "work_of_parting_one_layer_within_the_wire_J_m2": 5.77, "found_by": "learned potentials' searches over translations and the number of the wire's atoms, with the lowest forms relaxed in r²SCAN. The orientation and termination were chosen, and the interface was kept sharp."}, "in_the_perfect_crystal": [{"form": "interstitial", "r²SCAN": {"nearest_site_of_the_clean_cell_A": 1.89, "guest_to_neighbours_A": {"Ru": [2.0, 2.01, 2.01, 2.01, 2.01, 2.01]}, "guest_Voronoi_volume_A3": 8.1, "largest_move_of_the_host_A": 0.12, "guest_Bader_charge_e": -1.13}}, {"form": "interstitial", "r²SCAN": {"nearest_site_of_the_clean_cell_A": 1.5, "guest_to_neighbours_A": {"Ru": [1.84, 1.87, 1.87, 1.87]}, "guest_Voronoi_volume_A3": 9.5, "largest_move_of_the_host_A": 0.33, "guest_Bader_charge_e": -0.99, "above_the_lowest_eV": 0.19}}], "at_the_interface": [{"form": "interstitial, 2.0 Å from the plane", "such_places_per_nm2": 2.96, "r²SCAN": {"nearest_site_of_the_clean_cell_A": 1.22, "guest_to_neighbours_A": {"Ru": [1.91, 1.92, 1.92, 1.92]}, "guest_Voronoi_volume_A3": 10.0, "largest_move_of_the_host_A": 0.75, "guest_Bader_charge_e": -0.97, "segregation_energy_eV": -0.8}}, {"form": "in place of Ru, 1.8 Å from the plane", "such_places_per_nm2": 2.96, "r²SCAN": {"site_without_the_guest": {"neighbours": "2 N at a mean 2.23 Å, 9 Ru at a mean 2.70 Å and 3 Ti at a mean 3.26 Å", "Voronoi_volume_A3": 12.6}, "guest_off_that_site_A": 1.02, "guest_to_neighbours_A": {"Ru": [1.93, 1.95, 1.95]}, "guest_Voronoi_volume_A3": 12.5, "largest_move_of_the_host_A": 0.14, "guest_Bader_charge_e": -0.88, "segregation_energy_eV": -0.66}}, {"form": "in place of Ru, 1.8 Å from the plane (the tightest site)", "such_places_per_nm2": 0.99, "r²SCAN": {"site_without_the_guest": {"neighbours": "3 N at a mean 2.43 Å, 9 Ru at a mean 2.67 Å and 1 Ti at a mean 2.84 Å", "Voronoi_volume_A3": 12.4}, "guest_off_that_site_A": 0.96, "guest_to_neighbours_A": {"Ru": [1.94, 1.94, 1.94]}, "guest_Voronoi_volume_A3": 12.2, "largest_move_of_the_host_A": 0.15, "guest_Bader_charge_e": -0.89, "segregation_energy_eV": -0.41}}, {"form": "interstitial, 1.5 Å from the plane", "such_places_per_nm2": 2.96, "r²SCAN": {"nearest_site_of_the_clean_cell_A": 1.27, "guest_to_neighbours_A": {"Ru": [1.92, 2.0, 2.01, 2.05, 2.05]}, "guest_Voronoi_volume_A3": 9.0, "largest_move_of_the_host_A": 0.69, "guest_Bader_charge_e": -1.06, "segregation_energy_eV": -0.33}}, {"form": "interstitial, 1.7 Å from the plane", "such_places_per_nm2": 2.96, "r²SCAN": {"nearest_site_of_the_clean_cell_A": 1.68, "guest_to_neighbours_A": {"Ru": [1.95, 1.95, 1.97, 2.03, 2.1, 2.15], "N": [2.68]}, "guest_Voronoi_volume_A3": 8.2, "largest_move_of_the_host_A": 0.31, "guest_Bader_charge_e": -1.11, "segregation_energy_eV": -0.15}}, {"form": "interstitial, 1.7 Å from the plane", "such_places_per_nm2": 2.96, "r²SCAN": {"nearest_site_of_the_clean_cell_A": 1.72, "guest_to_neighbours_A": {"Ru": [1.95, 1.95, 1.97, 2.04, 2.1, 2.12]}, "guest_Voronoi_volume_A3": 8.2, "largest_move_of_the_host_A": 0.3, "guest_Bader_charge_e": -1.11, "segregation_energy_eV": -0.09}}, {"form": "in place of Ru, 1.9 Å from the plane (the roomiest site)", "such_places_per_nm2": 0.99, "r²SCAN": {"site_without_the_guest": {"neighbours": "12 Ru at a mean 2.68 Å and 1 N at a mean 3.62 Å", "Voronoi_volume_A3": 13.6}, "guest_off_that_site_A": 1.07, "guest_to_neighbours_A": {"Ru": [1.94, 1.94, 1.94]}, "guest_Voronoi_volume_A3": 12.8, "largest_move_of_the_host_A": 0.14, "guest_Bader_charge_e": -0.87, "segregation_energy_eV": 1.42}}], "lowest_form": {"segregation_energy_eV": {"r²SCAN": -0.8, "PBEsol": -0.93, "RPBE": -0.82}, "agreement": "The methods agree on the sign. In r²SCAN, PBEsol and RPBE the interface binds the guest. They span 0.13 eV, or 14% of the largest."}, "cohesion": {"method": "The cell is parted between its two materials by 13 Å of vacuum, with a dipole correction, and relaxed. The change in the work of separation is the guest's energy on the faces less that in its lowest form at the interface (Rice and Wang's measure), so a positive one strengthens it and a negative one embrittles it. This is ideal brittle parting, with no plasticity, and it matters only as far as the guest gathers there. r²SCAN relaxed 4 of the potential's forms on the faces. The two materials stay joined at the cell's second interface.", "lab_check": "This sort missed its lab check, of the sign of a guest's effect on adhesion. With the guest in the lowest form that counted on either face, r²SCAN (in some cases r²SCAN+rVV10) had the right sign in 12 of 13 cases where it lowers a measured adhesion, and in 6 of 11 where it raises one (3 of 11 before we found values on oxides' faces unsound, and stopped counting them). With the guest kept on the wire's face those were 9 of 13 and 9 of 11. Most of the measurements are loose, and a bare face can be far more reactive than a real one.", "with_the_guest_on_the_face_of_the_wire": {"form": "added, 1.0 Å beyond the outermost plane of the face of Ru", "r²SCAN": {"guest_to_neighbours_A": {"Ru": [1.91, 1.91, 1.92]}, "largest_move_of_the_host_A": 0.11, "guest_Bader_charge_e": -0.93, "change_in_work_function_eV": 0.07, "segregation_energy_eV": -3.11}, "change_in_work_of_separation_eV_per_guest": {"r²SCAN": -2.31, "PBEsol": -2.1, "RPBE": -2.19}, "at_this_coverage": {"r²SCAN": {"J_m2": -0.37, "percent_of_the_clean_work": -13.9}}, "agreement": "The methods agree on the sign. In r²SCAN, PBEsol and RPBE it lowers the work of separation of the interface. They span 0.21 eV, or 9% of the largest."}, "with_the_guest_on_the_face_of_the_other_material": {"form": "added, 2.2 Å beyond the outermost plane of the face of TiN", "r²SCAN": {"guest_to_neighbours_A": {"N": [1.09]}, "largest_move_of_the_host_A": 1.1, "guest_Bader_charge_e": 0.16, "change_in_work_function_eV": -0.67, "segregation_energy_eV": -1.1}, "change_in_work_of_separation_eV_per_guest": {"r²SCAN": -0.3, "PBEsol": -0.5, "RPBE": -0.96}, "at_this_coverage": {"r²SCAN": {"J_m2": -0.05, "percent_of_the_clean_work": -1.8}}, "agreement": "The methods agree on the sign. In r²SCAN, PBEsol and RPBE it lowers the work of this parting, which isn't the easiest. They span 0.66 eV, or 69% of the largest."}}, "structure": {"about": "The lowest form at the interface, relaxed in r²SCAN, in Å, from the guest outwards. The interface is normal to z.", "cell": [[10.817, 0.0, 0.0], [-5.409, 9.368, 0.0], [0.0, 0.0, 21.232]], "atoms": "N 0.00 0.00 0.00; Ru 0.00 1.63 -0.98; Ru 0.10 -0.18 1.91; Ru -1.41 -0.82 -1.01; Ru 1.40 -0.82 -1.03; Ru -1.38 -2.33 1.11; Ru 2.72 -0.11 1.10; Ru -2.75 0.07 1.14; Ru 1.45 2.36 1.23; Ru 1.37 -2.47 1.10; Ru -1.35 2.45 1.22; Ru -0.02 0.00 -3.14; N -0.08 1.72 2.73; Ru -2.70 1.56 -0.94; Ru 2.71 1.56 -0.93; Ru -0.01 -3.15 -0.94; N -1.00 -1.41 2.98; N 1.95 -0.57 2.93; Ru 1.35 2.33 -3.09; Ru -1.38 2.34 -3.09; Ru 2.70 0.00 -3.11; Ru 1.33 -2.37 -3.11; Ru -1.37 -2.37 -3.10; Ru -2.74 0.00 -3.10; Ru 1.36 3.87 -0.96; Ru -1.34 3.89 -0.95; Ti -1.42 0.35 3.98; Ru -4.06 -0.78 -0.98; Ru 4.05 -0.80 -0.99; Ru -2.71 -3.13 -0.98; Ru 2.70 -3.13 -1.00; N -3.06 0.84 2.99; Ti 1.55 1.14 3.95; Ti 0.74 -1.86 3.96; N 2.81 2.30 2.89; N 1.11 -3.51 2.90; Ru -4.03 -2.29 1.07; Ru 4.06 2.32 1.16; Ru -4.07 2.36 1.11; Ru 4.07 -2.41 1.06; Ti -0.59 3.25 3.94; N -2.24 3.71 2.91; Ti -2.19 -2.57 3.99; N 0.30 -0.11 5.24; N -3.86 -2.08 3.05; Ti 3.62 -1.03 3.92; N -1.78 -4.23 2.94; N 0.67 4.48 3.02; Ru -2.63 -4.65 1.09; Ru 5.35 -0.02 1.07; Ru -2.65 4.65 1.09; Ru -0.04 1.56 -5.23; Ru 1.32 -0.78 -5.25; Ru -1.39 -0.79 -5.25; Ru 4.04 2.33 -3.07; Ru -4.08 2.33 -3.08; Ru -0.01 4.68 -3.11; Ru 4.04 -2.36 -3.12; Ru -4.06 3.90 -0.94; Ru -5.41 1.55 -0.96; N 4.00 -2.73 3.04; N 4.90 0.14 3.03; Ti -4.28 -0.39 3.93; Ti -3.49 2.50 3.97; N -1.78 2.05 5.24; N -2.61 -0.83 5.28; N 1.13 2.77 5.25; Ti 2.35 3.99 3.93; N -0.52 -3.01 5.26; Ru 2.67 1.56 -5.25; Ru -2.75 1.55 -5.25; Ru -0.04 -3.13 -5.27; N 3.20 0.61 5.25; Ru 5.39 -0.01 -3.09; Ru 2.69 4.68 -3.08; N 2.38 -2.29 5.27; Ru -2.72 4.67 -3.08; Ti 2.77 -3.97 3.96; Ru 5.41 -3.13 -0.99; N -5.15 3.01 2.84; Ti -0.10 1.56 6.44; Ru 4.02 -0.78 -5.24; Ru 1.31 3.90 -5.24; Ti -0.93 -1.33 6.46; Ru 2.66 -3.13 -5.26; Ru -1.40 3.89 -5.24; Ru -4.10 -0.79 -5.24; Ru -2.75 -3.14 -5.25; Ti 1.97 -0.60 6.45; Ti -3.02 0.86 6.46; N -4.70 1.32 5.27; Ru -5.39 4.67 1.13; Ru 5.52 -4.68 1.08; Ru -0.06 0.00 -7.35; Ti 2.84 2.29 6.46; Ti 1.13 -3.50 6.46; Ti 5.66 -3.23 3.92; N 5.28 -1.55 5.30; Ru -4.10 3.89 -5.25; Ru -5.44 1.55 -5.25; Ti -6.36 1.83 3.99; N -3.85 4.20 5.24; N -1.35 0.35 7.63; Ti -2.20 3.74 6.46; Ru 6.74 -2.35 -3.11; Ru -5.43 4.67 -3.09; Ru 1.28 2.34 -7.34; Ti -3.84 -2.03 6.49; Ru 2.66 0.00 -7.35; Ru -1.41 2.33 -7.34; Ru -6.75 3.88 -0.94; Ru 1.30 -2.34 -7.38; Ru -2.77 -0.02 -7.35; N 1.57 1.08 7.63; Ru -1.43 -2.36 -7.37; Ti 0.73 4.44 6.46; N 0.74 -1.81 7.65; Ti -1.75 -4.23 6.47; Ti 4.89 0.13 6.49; Ru 5.36 -3.13 -5.24; Ti 4.05 -2.76 6.49; N 4.46 -4.44 5.27; Ti -5.53 4.67 4.00; N -0.51 3.25 7.63; N -2.17 -2.53 7.67; N 3.66 -1.08 7.70; Ru 4.01 2.33 -7.37; Ru 3.99 -2.34 -7.39; N -3.43 2.52 7.66; Ti -5.09 3.02 6.47; Ru -4.12 2.33 -7.38; N -4.26 -0.37 7.70; N 2.40 3.97 7.66; Ti 0.31 -0.14 8.98; N 2.82 -3.97 7.67; Ru 2.64 -4.67 -7.37; Ru 5.36 -0.01 -7.38; Ru 2.64 4.68 -7.38; N -6.77 3.48 5.25; Ti -1.74 2.07 8.98; Ti -2.59 -0.80 9.02; Ru -6.80 3.89 -5.25; Ti -0.48 -3.01 8.94; Ti 1.20 2.74 8.98; Ru 1.35 -0.72 -9.40; Ru -0.08 1.56 -9.40; Ru -1.35 -0.84 -9.41; Ti 2.41 -2.33 8.94; Ti 3.22 0.56 9.02; N 7.38 -3.72 5.29; Ru -2.77 1.46 -9.40; Ru 2.64 1.65 -9.41; Ru -0.03 -3.14 -9.43; N -0.08 1.56 9.84; N -0.92 -1.33 9.91; N -6.34 1.80 7.67; N 1.95 -0.64 9.91; N 5.73 -3.23 7.70; Ti -4.68 1.35 8.94; Ru 5.33 -4.68 -7.35; Ru 6.70 -2.36 -7.39; Ru 1.19 3.94 -9.40; Ru -1.51 3.86 -9.41; Ru 4.01 -0.69 -9.45; Ru -5.47 4.68 -7.39; Ru -4.06 -0.85 -9.45; Ru 2.59 -3.10 -9.52; N -3.00 0.90 9.91; Ru -2.78 -3.17 -9.52; N -5.50 4.68 7.68; N 2.85 2.27 9.91; Ti -3.83 4.19 8.94; Ti 5.33 -1.57 9.07; N 1.17 -3.50 10.06; N -2.15 3.73 9.91; N 0.82 4.42 9.91; N -3.77 -2.07 10.06; Ru -4.16 3.87 -9.43; N -1.73 -4.20 10.06; Ti 4.55 -4.46 9.02; Ru -5.45 1.58 -9.52; N 4.04 -2.80 10.06; N 4.92 0.17 10.06; Ru 5.24 -3.15 -9.45; N -5.08 3.01 10.06; Ti -6.74 3.49 8.94; Ti 7.45 -3.72 8.94; Ru -6.85 3.94 -9.43"}, "run_times": ["relaxations with the learned potential PET-MAD, which propose the guest's sites, 4 runs (96 to 187 atoms): 95 to 868 s each on 16 vCPUs (AMD EPYC).", "r²SCAN relaxation, 4 runs (96 to 97 atoms): 80 to 244 s each on 8 vCPUs (AMD EPYC).", "r²SCAN single point, with a search for lower electronic states, in the DFT code, 3 runs (96 to 97 atoms): 664 to 996 s each on 8 vCPUs (AMD EPYC).", "PBEsol stresses of the perfect crystal, for its lattice, in the DFT code (2 atoms): 13 s on 16 vCPUs (AMD EPYC).", "PBEsol single point, with a search for lower electronic states, in the DFT code, 2 runs (96 to 97 atoms): 510 to 578 s each on 8 vCPUs (AMD EPYC).", "RPBE stresses of the perfect crystal, for its lattice, in the DFT code (2 atoms): 13 s on 16 vCPUs (AMD EPYC).", "RPBE single point, with a search for lower electronic states, in the DFT code, 2 runs (96 to 97 atoms): 440 to 588 s each on 8 vCPUs (AMD EPYC).", "r²SCAN relaxation, 9 runs (187 to 188 atoms): 260 to 673 s each on 16 vCPUs (AMD EPYC, Intel Xeon).", "r²SCAN single point, with a search for lower electronic states, in the DFT code (187 atoms): 1,886 s on 16 vCPUs (AMD EPYC).", "r²SCAN relaxation, 6 runs (187 to 188 atoms): 12 to 33 s each on one H100.", "r²SCAN single point, with a search for lower electronic states, in the DFT code, 3 runs (188 atoms): 53 to 91 s each on one H100.", "r²SCAN single point, with a search for lower electronic states, in the DFT code, 8 runs (187 to 188 atoms): 47 to 92 s each on one H200.", "PBEsol single point, with a search for lower electronic states, in the DFT code, 3 runs (188 atoms): 29 to 56 s each on one H100.", "PBEsol single point, with a search for lower electronic states, in the DFT code, 3 runs (187 to 188 atoms): 38 to 45 s each on one H200.", "RPBE single point, with a search for lower electronic states, in the DFT code, 3 runs (188 atoms): 30 to 48 s each on one H100.", "RPBE single point, with a search for lower electronic states, in the DFT code, 3 runs (187 to 188 atoms): 40 to 42 s each on one H200.", "r²SCAN relaxation, 4 runs (187 to 188 atoms): 22 to 35 s each on one H200."]}